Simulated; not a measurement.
{"formula": "Cd2Nb2O7", "space_group": "Ima2", "property": "spin–orbit splittings at the band edges", "method": {"name": "r²SCAN with spin–orbit coupling", "program": "dft", "known_error": "In our tests on 11 semiconductors with no atom heavier than tellurium, r²SCAN's split-off energies were typically 5% under the measured ones (in Carrier and Wei, arXiv:cond-mat/0403409), while its gaps are usually too narrow, and its spin splittings have had only one test against measurement (Sakano et al., arXiv:1205.3005)."}, "notes": ["The bands, and so the gap, were made self-consistent with spin–orbit coupling, with no atom moved.", "Coordinates of k are in the reciprocal axes of the conventional cell.", "The remaining notes are on the crystal's structure and ground state.", "The gap in r²SCAN is typically 20 to 30% too narrow, by our tests."], "structure": {"cell": {"a": 7.332, "b": 10.405, "c": 7.381}, "sites": [["Cd", "4a", 0, 0, 0], ["Cd", "4b", 0.25, 0.2437, 0.2443], ["Nb", "4a", 0, 0, 0.4999], ["Nb", "4b", 0.25, 0.7437, 0.7538], ["O", "4b", 0.25, 0.0668, 0.4789], ["O", "4b", 0.25, 0.1256, 0.9878], ["O", "4b", 0.25, 0.6802, 0.4856], ["O", "8c", 0.0542, 0.6244, 0.7892], ["O", "8c", 0.0589, 0.6268, 0.1746]], "relaxed_in": "r²SCAN", "starting_structure": "a calculated one from the Materials Project"}, "values": {"r²SCAN_gap_without_the_coupling_eV": 2.58, "r²SCAN_gap_with_the_coupling_eV": 2.57, "valence_top_at": "near k = (0.46, 0.04, 0)", "conduction_bottom_at": "Γ", "valence_spin_splitting_meV": 13, "conduction_spin_splitting_meV": 0, "conduction_spin_splitting_coefficient_α_eV_Å": "under 0.05"}, "ground_state": {"method": "r²SCAN", "program": "dft", "energy_above_hull_meV_per_atom": 11, "magnetic_order": "none"}, "notes_on_the_results": {"notes": ["Without the coupling, neither edge is a threefold level that lies clear of the other bands, so no split-off energy is given.", "Spins at the valence edge: the band's two branches lie 13 meV apart. The edge is a valley away from the k-points at which time reversal makes them meet, so it has no linear coefficient. Of such points the band comes nearest to the edge at the zone-boundary point k = (0.5, 0.5, 0), 16 meV lower, near which its branches part by 2αk, with α of 0.12 eV Å along [3 −2 0] and next to nothing across it.", "Spins at the conduction edge: the band's two branches lie within 1 meV of each other. Near Γ they have no splitting that is linear in k, or one with a coefficient under 0.05 eV Å. The fit gives about 0.007, which is too small to be resolved here."]}, "run_times": {"this_property": ["r²SCAN+SOC single point with band energies (22 atoms, 45 k-points, with a search for the band edges over many further k-points): 75 s on 16 vCPUs (AMD EPYC)."]}}